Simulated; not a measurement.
{"formula": "Li2TaSbO6", "space_group": "R3", "property": "band gap", "method": {"name": "HSE06, without phonons or spin–orbit coupling, but for the values that name the coupling", "program": "dft"}, "notes": ["HSE06's band edges were sought on its k-mesh, at points where the ground state's bands lie at or near their edges, and where its own levels pointed to a narrower gap. So a place that symmetry doesn't fix is usually taken from those bands, and is only rough.", "The change that spin–orbit coupling makes to the gap is from HSE06 made self-consistent with it.", "Coordinates of k are in the reciprocal axes of the conventional cell."], "structure": {"cell": {"a": 5.127, "c": 13.676}, "sites": [["Li", "3a", 0, 0, 0], ["Li", "3a", 0, 0, 0.4943], ["Ta", "3a", 0, 0, 0.2146], ["Sb", "3a", 0, 0, 0.7136], ["O", "9b", 0.0443, 0.3436, 0.7893], ["O", "9b", 0.0456, 0.702, 0.2897]], "relaxed_in": "r²SCAN", "starting_structure": "a calculated one from the Alexandria database"}, "values": {"band_gap_eV": 4.91, "gap_type": "indirect", "valence_top_at": "near k = (0.17, 0.08, 0.08)", "conduction_bottom_at": "zone-boundary point k = (0, 0.5, 1)", "least_direct_gap_eV": 5.32, "least_direct_gap_at": "zone-boundary point k = (0, 0.5, 1)", "band_gap_with_spin_orbit_eV": 4.91, "least_direct_gap_with_spin_orbit_eV": 5.32}, "ground_state": {"method": "r²SCAN", "program": "dft", "energy_above_hull_meV_per_atom": 9, "band_gap_eV": 3.85, "band_gap_with_spin_orbit_eV": 3.84, "magnetic_order": "none"}, "notes_on_the_results": {"on_the_method": {"known_error": "In our tests on 35 oxides of early transition metals to which it gave over 4 eV, HSE06's gap was always wider than the measured one, mostly an edge of absorption, by 1.0 eV on average."}}, "run_times": {"this_property": ["HSE06 single point with band energies, 2 runs (10 atoms): 11 s (4×4×4 k-mesh, bands at 1 k-point) and 12 s (50 k-points, bands at 2 k-points) on 16 vCPUs (Intel Xeon).", "HSE06+SOC single point with band energies (10 atoms, 50 k-points, bands at 2 k-points): 38 s on 16 vCPUs (AMD EPYC).", "Together these used 16 vCPU-minutes."]}}